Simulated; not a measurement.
{"formula": "NH4Sm(C2O4)(SO4)·H2O", "space_group": "P2_1/c", "property": "Bader charges", "method": {"name": "r²SCAN+rVV10, with Bader's analysis of the density", "program": "our DFT code", "known_error": "In our tests on ten compounds of lanthanides with 4f in the core, our DFT code's charge on the lanthanide was 0.03 to 0.08 e higher than VASP's, and no other element's differed by more."}, "notes": ["Sites are numbered by element in the order of the structure's list, and are given only where an element's atoms differ by 0.05 e or more.", "A Bader charge is not an oxidation state: in a salt it's usually smaller, and in an alloy it also counts how the atoms share the space.", "Our own script averages the atoms' charges, and gives any maximum of the density on a bond between two like atoms of a non-metal or metalloid to those atoms.", "The remaining notes are on the crystal's structure and ground state.", "Sm is calculated as trivalent, with its 4f electrons held in the core, so their moment and levels are left out. Its PAW file is pslibrary's, regenerated with an added f projector that was set by agreement with VASP.", "Sm's empty 4f level may really lie below the conduction band, and narrow the gap.", "The gap in r²SCAN+rVV10 is usually too narrow, unless a real 4f level lies inside it."], "structure": {"cell": {"a": 6.602, "b": 8.639, "c": 14.654, "beta": 112.88}, "sites": [["N", "4e", 0.038, 0.1511, 0.3054], ["H", "4e", 0.0337, 0.5915, 0.2592], ["H", "4e", 0.1497, 0.0801, 0.3565], ["H", "4e", 0.0364, 0.0323, 0.9208], ["H", "4e", 0.0825, 0.6823, 0.1691], ["H", "4e", 0.1152, 0.2455, 0.291], ["H", "4e", 0.2708, 0.0286, 0.9195], ["Sm", "4e", 0.3297, 0.2442, 0.5861], ["C", "4e", 0.3649, 0.5331, 0.7322], ["C", "4e", 0.4158, 0.0387, 0.7811], ["S", "4e", 0.2667, 0.6671, 0.0276], ["O", "4e", 0.0567, 0.7398, 0.9636], ["O", "4e", 0.1788, 0.084, 0.9476], ["O", "4e", 0.2171, 0.0489, 0.1704], ["O", "4e", 0.2549, 0.0014, 0.5043], ["O", "4e", 0.2704, 0.129, 0.727], ["O", "4e", 0.3071, 0.6893, 0.1328], ["O", "4e", 0.3494, 0.6072, 0.8024], ["O", "4e", 0.3978, 0.5503, 0.3457], ["O", "4e", 0.4475, 0.7394, 1.0072]], "relaxed_in": "r²SCAN+rVV10", "starting_structure": "a calculated one from the Materials Project"}, "values": {"mean_charges_e": {"N": -1.16, "H": 0.55, "Sm": 2.36, "C": 1.76, "S": 4.11, "O": -1.35}, "charges_of_unlike_sites_e": {"H1": 0.48, "H2": 0.5, "H3": 0.64, "H4": 0.53, "H5": 0.5, "H6": 0.64, "O1": -1.44, "O2": -1.27, "O3": -1.29, "O4": -1.44, "O5": -1.28, "O6": -1.42, "O7": -1.27, "O8": -1.28, "O9": -1.44}, "mean_basin_volumes_Å3": {"N": 14.3, "H": 2.3, "Sm": 14.7, "C": 4.3, "S": 3.5, "O": 15.3}}, "ground_state": {"method": "r²SCAN+rVV10", "program": "our DFT code", "energy_above_hull_meV_per_atom": 13, "magnetic_order_without_4f_moments": "none"}, "run_times": {"this_property": ["Our DFT code, r²SCAN+rVV10 single point with Bader charges (80 atoms, 48 k-points): 77 s on 16 vCPUs (AMD EPYC)."]}}